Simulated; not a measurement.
{"formula": "Sb2Se3", "space_group": "Pnma", "property": "an insulator's gap by self-consistent GW, the same whatever the starting functional", "method": {"name": "QSGW, starting from the crystal as relaxed in r²SCAN+rVV10", "program": "VASP 6.6.1; our DFT code", "as_run": ["QSGW, by VASP on top of our DFT code's G₀W₀, on the structure that r²SCAN+rVV10 relaxed in our DFT code, without spin–orbit coupling or phonons. Starting from HSE06, the levels and orbitals are iterated in both G and the screening."], "by_quantity": ["band gap, least direct gap: QSGW"], "in_general": "Quasiparticle self-consistent GW iterates the levels and orbitals until they reproduce themselves, so it doesn't depend on the starting functional. Its screening lacks the attraction between electrons and holes and is too weak, so its gaps were 0.55 eV wider than measured ones on average over 154 crystals (Großmann and colleagues, 2025). Spin–orbit coupling and phonons, which both narrow gaps, are left out. Our DFT code calculates the first step and VASP the further cycles. Our own scripts extrapolate the first step in plane waves and k-points, add the cycles' change, corrected for their coarse mesh, and interpolate onto denser bands."}, "notes": ["QSGW, by VASP on top of our DFT code's G₀W₀, on the structure that r²SCAN+rVV10 relaxed in our DFT code, without spin–orbit coupling or phonons. Starting from HSE06, the levels and orbitals are iterated in both G and the screening.", "Spin–orbit coupling on Sb can narrow the gap by tenths of an eV or more where its p or d states form a band edge, above all a degenerate one."], "values": {"band_gap_by_QSGW_in_eV": 1.61, "least_direct_gap_by_QSGW_in_eV": 1.64}, "structure": {"cell": {"a": 12.01, "b": 3.989, "c": 11.599}, "sites": [["Sb", "4c", 0.0302, 0.25, 0.1708], ["Sb", "4c", 0.3551, 0.25, 0.9615], ["Se", "4c", 0.053, 0.25, 0.6287], ["Se", "4c", 0.2105, 0.25, 0.306], ["Se", "4c", 0.372, 0.25, 0.5541]], "relaxed_in": "r²SCAN+rVV10", "starting_structure": "a measured one from the Crystallography Open Database"}, "notes_on_the_results": {"notes": ["Band gap by QSGW: 1.61 eV, indirect, from a point near k = (0, 0, 0.18) to a point near k = (0, 0, 0.33). At their nearest, the two edges' k-points lie 0.08 Å⁻¹ apart. The least direct gap is 1.64 eV, at a point near k = (0, 0, 0.22). Other k-points, in another valley or along a flat band, lie so near an edge in energy that whether the gap is direct is too close to tell. Here k is in the reciprocal axes of the conventional cell.", "Between the two edge states HSE06 gives a gap of 1.39 eV, one step of GW from it gives 1.57 and QSGW gives 1.61."], "on_the_method": {"caveats": ["The numerical error is about ±0.11 eV, its largest part from interpolating between the mesh's k-points."], "uncertainty_of_the_calculation": {"band gap": "0.11 eV"}}}, "run_times": {"this_calculation": ["Our DFT code, G₀W₀@HSE06 quasiparticle energies with their ground state (20 atoms, 4 k-points, 1,418 bands, 100 eV screening cutoff): 29 min on 16 vCPUs (AMD EPYC).", "Our DFT code, G₀W₀@HSE06 quasiparticle energies with their ground state (20 atoms, 12 k-points, 1,418 bands, 100 eV screening cutoff): 34 min on 60 vCPUs (Intel Xeon).", "Our DFT code, G₀W₀@r²SCAN quasiparticle energies with their ground state (20 atoms, 2 k-points, 1,418 bands, 100 eV screening cutoff): 10 min on 4 vCPUs (Intel Xeon).", "Our DFT code, G₀W₀@r²SCAN quasiparticle energies with their ground state, 2 runs (20 atoms, 2 k-points): 2.6 min (1,538 bands, 105 eV screening cutoff) and 17 min (2,854 bands, 165 eV screening cutoff) on 16 vCPUs.", "Our DFT code, G₀W₀@r²SCAN quasiparticle energies with their ground state (20 atoms, 2 k-points, 5,470 bands, 260 eV screening cutoff): 38 min on 60 vCPUs (Intel Xeon).", "Our DFT code, r²SCAN+rVV10 single point with band energies (20 atoms, 20 k-points, bands at 4 k-points): 34 s on 4 vCPUs (AMD EPYC)."]}}